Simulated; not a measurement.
{"formula": "W2PdPt3", "space_group": "Pmm2", "property": "electric field gradients and quadrupole couplings", "method": {"name": "r²SCAN", "program": "our DFT code", "known_error": "These runs use's own PAW data, which differ from the ground state's."}, "notes": ["The gradients are for atoms at rest. Vzz is the tensor's principal value of largest size. A coupling is the size of eQVzz/h, for the isotope's tabulated quadrupole moment Q (Stone, IAEA, INDC(NDS)-0833, 2021). A site's number counts its element's sites in the structure's order.", "Spin–orbit coupling is left out, which can move the gradients at and beside W and Pt. In our tests it moved some heavy elements' by next to nothing, and Bi's in Bi₂Se₃ by over half."], "caution": "Some of these results are doubtful; see the notes after them.", "structure": {"cell": {"a": 2.769, "b": 3.952, "c": 8.269}, "sites": [["W", "1a", 0, 0, 0], ["W", "1d", 0.5, 0.5, 0.4995], ["Pd", "1a", 0, 0, 0.6657], ["Pt", "1a", 0, 0, 0.3402], ["Pt", "1d", 0.5, 0.5, 0.1627], ["Pt", "1d", 0.5, 0.5, 0.8335]], "relaxed_in": "r²SCAN", "starting_structure": "a calculated one from the Open Quantum Materials Database"}, "values": {"sites": {"W1": {"Vzz_1e21_V_per_m2": 7.79, "asymmetry": 0.9}, "W2": {"Vzz_1e21_V_per_m2": -4.21, "asymmetry": 0.75}, "Pd": {"Vzz_1e21_V_per_m2": -3.23, "asymmetry": 0.51, "isotope": "105Pd", "quadrupole_coupling_size_MHz": 51.5, "highest_NQR_line_MHz": 14.8}, "Pt1": {"Vzz_1e21_V_per_m2": -2.86, "asymmetry": 0.89, "Vzz_axis": "along a (towards a neighbouring Pt)"}, "Pt2": {"Vzz_1e21_V_per_m2": 2.46, "asymmetry": 0.71, "Vzz_axis": "along b"}, "Pt3": {"Vzz_1e21_V_per_m2": -2.77, "asymmetry": 0.15, "Vzz_axis": "along a (towards a neighbouring Pt)"}}}, "ground_state": {"method": "r²SCAN", "program": "our DFT code", "energy_above_hull_meV_per_atom": 0, "magnetic_order": "none"}, "notes_on_the_results": {"notes": ["By Löwdin's projections in our DFT code, Pt1's d orbitals hold 8.86 electrons, and dxy + dx²−y² − (dxz + dyz)/2 − dz² is −0.08, with z along the axis of Vzz; Pt2's d orbitals hold 8.87 electrons, and dxy + dx²−y² − (dxz + dyz)/2 − dz² is +0.03, with z along the axis of Vzz; Pt3's d orbitals hold 8.87 electrons, and dxy + dx²−y² − (dxz + dyz)/2 − dz² is −0.07, with z along the axis of Vzz. These counts move charge from anions to cations, so they compare only between sites with like neighbours, and to about 0.03 electron. A positive imbalance makes Vzz more positive, but uneven p orbitals, which aren't counted, often outweigh it.", "The gradient at Pd, Pt1, Pt2 and Pt3 is what is left of large parts that cancel. In our repeats of gradients over 0.3 × 10²¹ V/m² that passed our other checks, our DFT code's and VASP's sizes differed by over a quarter at 3 of 36 sites of Pd.", "At W1, W2 and Pd, a coarser mesh of k-points may change the gradient by up to a quarter, or by 0.04 × 10²¹ V/m² where it is small.", "We haven't compared a gradient at W1, W2, Pt1, Pt2 and Pt3 with measurement, so the known error doesn't cover it.", "Where the asymmetry is near 1, Vzz's sign and axis say little."]}, "run_times": {"this_property": ["Our DFT code, r²SCAN single point with electric field gradients (6 atoms, 4,116 k-points): 2.4 min on 4 vCPUs (Intel Xeon).", "Our DFT code, r²SCAN single point with electric field gradients on a coarser k-mesh as a check (6 atoms, 2,040 k-points): 1.7 min on 4 vCPUs (Intel Xeon).", "Our DFT code, r²SCAN single point (6 atoms, 936 k-points): 38 s on 4 vCPUs (AMD EPYC).", "Together these used 19 vCPU-minutes."]}}